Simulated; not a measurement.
{"formula": "C4H9ClN2", "space_group": "C2/c", "property": "relaxed structure and formation energy", "method": {"name": "r²SCAN+rVV10", "program": "dft", "known_error": "On molecular and organic crystals with hydrogen in our tests, none with a Hubbard U, it put 14 formation energies 0.1 eV per atom below their measured enthalpies, and made volumes 5% too small, on average. Its competing phases and elements may have used any of our builds. Put on one zero, their energies agreed within 0.13 meV per atom in nine of ten, but about one magnetic run in fifty ended in another state."}, "notes": ["The hull is built from a list of measured and predicted phases of these elements, in the same method. Most of those were relaxed by a learned potential and then loosely by DFT, which in a few left the potential's cell as it was.", "The formation energy leaves out zero-point energy, which matters with so much hydrogen, and in our tests those of compounds rich in N–H bonds lay 0.06 to 0.19 eV per atom below their measured enthalpies.", "The cohesive energy is relative to free atoms, and not to free molecules.", "An organic compound can lie far above the hull and still keep, since its bonds change only over high barriers.", "The groups are judged by their atoms' distances, and leave out bonds to metals.", "A label such as C1 counts that element's sites, in the structure's order.", "The formation energy is relative to graphite, H₂ molecules, N₂ molecules and Cl₂ molecules.", "Our list of phases has no other structure of this formula, so none was compared.", "In a crystal of molecules, the gap in r²SCAN+rVV10 was typically 35 to 45% narrower than by G₀W₀ in our tests."], "values": {"formation_energy_eV_per_atom": -0.262, "energy_above_hull_meV_per_atom": 134, "cohesive_energy_eV_per_atom": 4.18, "band_gap_eV": 4.7, "gap_is_direct": false, "least_direct_gap_eV": 4.72, "density_g_per_cm3": 1.39, "volume_Å3_per_atom": 9.02, "magnetic_order": "none", "covalent_groups_of_non_metals_per_formula_unit": {"C4H9N2": 1}, "dimensions_of_bonding": 0, "is_polar": false, "nearest_neighbours_Å": {"H–N": 1.02, "C–H": 1.08, "C–N": 1.32, "H–Cl": 2.24}, "neighbours": {"C1 and C3": "2 H at 1.08 Å (115° apart) and 2 C at 1.48 to 1.52 Å (C–C–C 61°)", "C2": "1 H at 1.08 Å and 3 C (1 at 1.46, 1 at 1.51 and 1 at 1.52 Å)", "C4": "2 N at 1.32 Å (121° apart) and 1 C at 1.46 Å", "H1, H2, H5, H7 and H8": "1 C at 1.08 Å", "H3, H6 and H9": "1 N at 1.02 Å, facing 1 Cl at 2.26 to 2.42 Å (N–H···Cl 147 to 175°)", "H4": "1 N at 1.02 Å, facing 1 Cl at 2.24 Å (N–H···Cl 167°)", "N1 and N2": "2 H at 1.02 Å (118 to 120° apart) and 1 C at 1.32 Å", "Cl": "3 H (1 at 2.24 and 2 at 2.26 Å)"}, "lowest_mixture_of_other_formulas": [{"formula": "NH4Cl", "space_group": "P-43m", "share_of_atoms": 0.375, "formation_energy_eV_per_atom": -0.706, "structure_is_from": "the Materials Project"}, {"formula": "NH3", "space_group": "P2_13", "share_of_atoms": 0.25, "formation_energy_eV_per_atom": -0.365, "structure_is_from": "the Materials Project"}, {"formula": "C", "share_of_atoms": 0.219}, {"formula": "CH4", "space_group": "I-43m", "share_of_atoms": 0.156, "formation_energy_eV_per_atom": -0.258, "structure_is_from": "the Materials Project"}], "energy_above_that_mixture_meV_per_atom": 134}, "measured": ["Measured at 293 K: a = 11.591 Å, b = 10.891 Å, c = 10.903 Å and β = 118.00° (Barker and Powell, Acta Crystallographica C, 1998; COD 2007529). The relaxed volume is 5.0% smaller. In the measured cell, the relaxed fractional coordinates put every atom but H within 0.09 Å of its measured place, and every H within 0.29 Å. A measured place of H is often rough, above all where it was found with X-rays, which hardly see H and put it too near the atom that it is bonded to.", "Measured: volume 9.49 Å³/atom (293 K, diffraction)."], "structure": {"cell": {"a": 11.5, "b": 10.603, "c": 10.693, "beta": 117.63}, "sites": [["C", "8f", 0.1087, 0.0007, 0.4352], ["C", "8f", 0.1356, 0.1245, 0.5149], ["C", "8f", 0.1856, 0.0998, 0.4087], ["C", "8f", 0.224, 0.1257, 0.667], ["H", "8f", 0.0081, 0.0155, 0.8574], ["H", "8f", 0.0541, 0.1892, 0.4841], ["H", "8f", 0.1113, 0.4437, 0.1693], ["H", "8f", 0.1073, 0.2501, 0.7012], ["H", "8f", 0.1383, 0.1542, 0.3121], ["H", "8f", 0.1426, 0.5026, 0.3346], ["H", "8f", 0.1604, 0.0821, 0.9939], ["H", "8f", 0.2099, 0.4149, 0.5516], ["H", "8f", 0.248, 0.1977, 0.8534], ["N", "8f", 0.1676, 0.4427, 0.2761], ["N", "8f", 0.1907, 0.1968, 0.7465], ["Cl", "8f", 0.0737, 0.3566, 0.9448]], "relaxed_in": "r²SCAN+rVV10", "before_relaxation": {"source": "a measured one from the Crystallography Open Database", "space_group": "C2/c", "cell": {"a": 11.591, "b": 10.891, "c": 10.903, "beta": 118}, "sites": [["C", "8f", 0.1114, 0.0044, 0.4384], ["C", "8f", 0.1399, 0.1221, 0.521], ["C", "8f", 0.1908, 0.1009, 0.4176], ["C", "8f", 0.2263, 0.1216, 0.6706], ["H", "8f", 0.021, 0.009, 0.858], ["H", "8f", 0.07, 0.178, 0.492], ["H", "8f", 0.122, 0.449, 0.183], ["H", "8f", 0.131, 0.236, 0.71], ["H", "8f", 0.147, 0.15, 0.329], ["H", "8f", 0.152, 0.491, 0.318], ["H", "8f", 0.156, 0.073, 0.993], ["H", "8f", 0.218, 0.412, 0.542], ["H", "8f", 0.242, 0.192, 0.835], ["N", "8f", 0.1681, 0.4473, 0.2728], ["N", "8f", 0.1951, 0.1913, 0.7478], ["Cl", "8f", 0.07, 0.3541, 0.9433]]}}, "notes_on_the_results": {"notes": ["DFT reaches this structure both by itself and after a learned potential has taken the relaxation's first steps. No distortion of lower symmetry was looked for, except any that an order of spins or orbitals brings, so the crystal may be unstable against one.", "The strongest bonds, judged by their lengths, form separate C₄H₉N₂ groups and single Cl atoms, and the shortest contact between those is H–H at 2.22 Å. That joins two of one kind of part, and not parts of different kinds. Between atoms other than H it is N–Cl at 3.20 Å.", "The relaxed crystal is itself among the listed phases, and the Materials Project or the COD lists a sample in its space group.", "No moments survive from a start with parallel spins.", "The band gap is indirect, from Γ to a point near k = (0, 0.67, 0). The least direct gap lies at Γ. Here k is in the reciprocal axes of the conventional cell."]}, "run_times": {"relaxation_and_ground_state": ["The learned potential PET-MAD, first guess at the structure, which DFT may not use (64 atoms): 26 s on 4 vCPUs (AMD EPYC).", "r²SCAN+rVV10 single point, 2 runs (64 atoms, 18 k-points, spin-polarised): 12 to 15 s each on 16 vCPUs (AMD EPYC).", "r²SCAN+rVV10 relaxation, 4 runs (64 atoms): from 13 s (12 k-points, 7 steps) to 26 s (18 k-points, 12 steps) on 16 vCPUs (AMD EPYC), summing to 69 s.", "r²SCAN+rVV10 single point with band energies, 2 runs (64 atoms, 18 k-points): 9 s (bands at 13 k-points) and 21 s (bands at 54 k-points) on 16 vCPUs (AMD EPYC).", "Together these used 35 vCPU-minutes."]}}